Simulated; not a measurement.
{"formula": "HfSnSe3", "space_group": "Pnma", "property": "spin–orbit splittings at the band edges", "method": {"name": "r²SCAN with spin–orbit coupling", "program": "dft", "known_error": "In our tests on 11 semiconductors with no atom heavier than tellurium, r²SCAN's split-off energies were typically 5% under the measured ones (in Carrier and Wei, arXiv:cond-mat/0403409), while its gaps are usually too narrow, and its spin splittings have had only one test against measurement (Sakano et al., arXiv:1205.3005)."}, "notes": ["The bands, and so the gap, were made self-consistent with spin–orbit coupling, with no atom moved.", "The crystal has an inversion, which with time reversal keeps every level twofold, so no band's spins are split.", "Coordinates of k are in the reciprocal axes of the conventional cell."], "caution": "The crystal's structure or ground state is in some doubt; see the notes after the results.", "values": {"r²SCAN_gap_without_the_coupling_eV": 1.03, "r²SCAN_gap_with_the_coupling_eV": 1.01, "valence_top_at": "near k = (0.21, 0, 0)", "conduction_bottom_at": "Γ", "valence_spin_splitting_meV": 0, "valence_spin_splitting_coefficient_α_eV_Å": 0, "conduction_spin_splitting_meV": 0, "conduction_spin_splitting_coefficient_α_eV_Å": 0}, "structure": {"cell": {"a": 9.642, "b": 3.829, "c": 14.541}, "sites": [["Hf", "4c", 0.1577, 0.25, 0.0504], ["Sn", "4c", 0.0502, 0.25, 0.6664], ["Se", "4c", 0.0175, 0.25, 0.8912], ["Se", "4c", 0.1723, 0.25, 0.4906], ["Se", "4c", 0.2646, 0.25, 0.218]], "relaxed_in": "r²SCAN+rVV10", "starting_structure": "a calculated one from the Alexandria database"}, "ground_state": {"method": "r²SCAN+rVV10", "program": "dft", "energy_above_hull_meV_per_atom": 1, "magnetic_order": "none"}, "notes_on_the_results": {"notes": ["Without the coupling, neither edge is a threefold level that lies clear of the other bands, so no split-off energy is given.", "The remaining notes are on the crystal's structure and ground state.", "At its size, the gap in r²SCAN+rVV10 is typically 20 to 40% too narrow, by our tests, and can be under half the real one."]}, "run_times": {"this_property": ["r²SCAN single point, 2 runs (20 atoms): 20 s (20 k-points) and 43 s (72 k-points) on 4 vCPUs (AMD EPYC).", "r²SCAN single point with band energies, 2 runs (20 atoms, 20 k-points): 14 s (bands at 18 k-points) and 18 s (bands at 43 k-points) on 16 vCPUs (AMD EPYC).", "r²SCAN single point with band energies (20 atoms, 20 k-points, bands at 7 k-points): 24 s on 4 vCPUs (AMD EPYC).", "r²SCAN+SOC single point with band energies (20 atoms, 20 k-points, with a search for the band edges over many further k-points): 34 s on 16 vCPUs (AMD EPYC).", "Together these used 23 vCPU-minutes."]}}